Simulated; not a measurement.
{"formula": "MnSbO4", "space_group": "Cmmm", "property": "relaxed structure and formation energy", "method": {"name": "r²SCAN+U+rVV10 (U = 1.7 eV on Mn)", "program": "dft", "known_error": "On oxides and halides with a U in our tests, it missed measured formation enthalpies by 0.03 eV per atom and volumes by 2% on average. Its competing phases and elements may have used any of our builds. Put on one zero, their energies agreed within 0.13 meV per atom in nine of ten, but about one magnetic run in fifty ended in another state."}, "notes": ["A learned potential took the relaxation's first steps, and DFT finished it. No distortion of lower symmetry was looked for, except any that an order of spins or orbitals brings, so the crystal may be unstable against one.", "The values with spin–orbit coupling rest on a further run, with no atom moved and the spins started along c. All the others leave it out.", "The hull is built from a list of measured and predicted phases of these elements, in the same method. Most of those were relaxed by a learned potential and then loosely by DFT, which in a few left the potential's cell as it was.", "The energies of the metals with a U, and of O₂, F₂ and Cl₂, each have a shift that is fitted to measured formation enthalpies.", "A label such as O1 counts that element's sites, in the structure's order.", "The formation energy is relative to Mn's fitted energy, rhombohedral Sb and O₂'s fitted energy.", "Its gap is called direct or indirect in the zone of the magnetic cell, which is twice as large as the crystal's primitive cell and folds its bands.", "In our tests on oxides, the gap in r²SCAN with a U missed measured ones by 0.5 eV on average, and was about as often too wide as too narrow.", "r²SCAN+U+rVV10 can choose the wrong magnetic order, or give one to a crystal that really has none."], "caution": "Some of these results are doubtful; see the notes after them.", "values": {"formation_energy_eV_per_atom": -1.833, "energy_above_hull_meV_per_atom": 0, "band_gap_eV": 1.83, "gap_is_direct": false, "least_direct_gap_eV": 1.92, "density_g_per_cm3": 5.91, "volume_Å3_per_atom": 11.26, "magnetic_order": "antiferromagnetic", "kind_of_order_is_decided_in_this_method": true, "net_moment_μB_per_formula_unit": 0.0, "formation_energy_with_spin_orbit_eV_per_atom": -1.826, "band_gap_with_spin_orbit_eV": 1.83, "dimensions_of_bonding": 3, "is_polar": false, "nearest_neighbours_Å": {"Mn–O": 1.94, "Sb–O": 1.98}, "neighbours": {"Mn": "6 O (4 at 1.94 and 2 at 2.21 Å) [MnO₆ octahedron, uneven bonds, angles 79 to 101°]", "Sb": "6 O (4 at 1.98 and 2 at 1.99 Å) [SbO₆ octahedron, angles 82 to 98°]", "O1": "2 Mn at 1.94 Å and 1 Sb at 1.99 Å", "O2": "2 Sb at 1.98 Å (98° apart) and 1 Mn at 2.21 Å"}, "shortest_distances_of_other_pairs_Å": {"Mn–Mn": 3.0, "Sb–Sb": 3.0, "Mn–Sb": 3.55}, "lowest_mixture_of_other_formulas": [{"formula": "Mn2SbO6", "space_group": "P4_2/mnm", "share_of_atoms": 0.5, "formation_energy_eV_per_atom": -1.832, "structure_is_from": "our own calculations"}, {"formula": "MnSb2O6", "space_group": "P321", "share_of_atoms": 0.5, "formation_energy_eV_per_atom": -1.794, "structure_is_from": "the Materials Project"}], "energy_above_that_mixture_meV_per_atom": -20}, "structure": {"cell": {"a": 6.427, "b": 7.011, "c": 3}, "sites": [["Mn", "2a", 0, 0, 0], ["Sb", "2c", 0.5, 0, 0.5], ["O", "4h", 0.1907, 0, 0.5], ["O", "4i", 0, 0.3151, 0]], "relaxed_in": "r²SCAN+U+rVV10 (U = 1.7 eV on Mn)", "before_relaxation": {"source": "a calculated one from the Materials Project", "space_group": "P2/m", "cell": {"a": 5.28, "b": 3.027, "c": 5.721, "beta": 114.91}, "sites": [["Mn", "1a", 0, 0, 0], ["Sb", "1f", 0, 0.5, 0.5], ["O", "2m", 0.2383, 0, 0.7138], ["O", "2n", 0.1685, 0.5, 0.2371]]}}, "notes_on_the_results": {"notes": ["The crystal's relaxation moved far from the starting structure.", "The crystal's relaxation began in space group P2/m with 6 atoms in the primitive cell, and ended within 0.03 Å of the higher symmetry of space group Cmmm.", "Through its 6 O, Mn shares edges with 2 Mn, and corners with 8 Sb. Through its 6 O, Sb shares edges with 2 Sb, and corners with 8 Mn.", "The crystal's strongest bonds, judged by their lengths, formed layers before its relaxation, and now form a three-dimensional network. A bond that joins them, Mn–O, has shortened from 3.65 to 2.21 Å.", "Only estimates put some other structures of this formula higher, so one may still be lower. They rest partly on a stored DFT result in the DFT code's r²SCAN+U, shifted by a fit to the scale of the DFT code's r²SCAN+U+rVV10, and partly on a structure that a learned potential relaxed, and DFT didn't. The nearest are in space groups I4_1md and C222_1, and are estimated to lie about 5 and 110 meV per atom higher.", "The relaxed crystal is itself among the listed phases, one built by analogy with a form of CrSbO₄.", "Occupations of the d shells' natural orbitals, out of 1 for each spin, with U = 1.7 eV on Mn: Mn, majority 1.00 × 2, 0.99, 0.98, 0.43 and minority 0.24, 0.14, 0.08, 0.07, 0.06.", "The electrons with a U may settle in several states, and this is the lowest that a search found in this cell."]}, "run_times": {"relaxation_and_ground_state": ["The learned potential PET-OMat, first guess at the structure, which DFT may not use (6 atoms): 12 s on 4 vCPUs (AMD EPYC).", "r²SCAN+U+rVV10 single point, 17 runs (spin-polarised): from 5 s (12 atoms, 48 k-points, light settings) to 29 s (12 atoms, 144 k-points, light settings) on 4 vCPUs (Intel Xeon), summing to 4.0 min.", "r²SCAN+U+rVV10 single point, 8 runs (spin-polarised): from 3 s (12 atoms, 126 k-points, light settings) to 18 s (24 atoms, 72 k-points, light settings) on 16 vCPUs, summing to 91 s.", "r²SCAN+U+rVV10 search for the lowest filling of the orbitals, 2 runs (spin-polarised, light settings): 12 s (6 atoms, 45 k-points) and 19 s (12 atoms, 3×3×3 k-mesh) on 4 vCPUs (Intel Xeon).", "r²SCAN+U+rVV10 relaxation, 3 runs (spin-polarised): from 4 s (6 atoms, 252 k-points, 2 steps) to 28 s (6 atoms, 120 k-points, 16 steps) on 16 vCPUs, summing to 48 s.", "r²SCAN+U+rVV10 single point with band energies, 2 runs (12 atoms, 288 k-points, spin-polarised): 5 s (bands at 37 k-points) and 19 s (bands at 133 k-points) on 16 vCPUs.", "r²SCAN+U+rVV10 single point with band energies (12 atoms, 48 k-points, bands at 15 k-points, spin-polarised): 9 s on 4 vCPUs (Intel Xeon).", "r²SCAN+U+rVV10+SOC single point with band energies (12 atoms, 48 k-points, bands at 15 k-points): 6 s on 16 vCPUs (AMD EPYC).", "Together these used 65 vCPU-minutes."]}}